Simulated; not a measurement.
{"formula": "C9H21AuBr5P", "space_group": "Cc", "property": "electric field gradients and quadrupole couplings", "method": {"name": "r²SCAN+rVV10", "program": "dft", "known_error": "These runs use's own PAW data, which differ from the ground state's."}, "notes": ["The gradients are for atoms at rest. Vzz is the tensor's principal value of largest size. A coupling is the size of eQVzz/h, for the isotope's tabulated quadrupole moment Q (Stone, IAEA, INDC(NDS)-0833, 2021). A site's number counts its element's sites in the structure's order.", "Spin–orbit coupling is left out, which can move the gradients at and beside Au. In our tests it moved some heavy elements' by next to nothing, and Bi's in Bi₂Se₃ by over half.", "Our tests had no ²H. Where water or a CH₃, NH₃ or NH₄ group turns, a measured coupling is an average, and can be far smaller."], "caution": "Some of these results are doubtful; see the notes after them.", "values": {"sites": {"Au": {"Vzz_1e21_V_per_m2": 16.3, "asymmetry": 0.12, "Vzz_axis": "at 77° to its shortest bond (to P)", "isotope": "197Au", "quadrupole_coupling_size_MHz": 215, "highest_NQR_line_MHz": 108}, "C1": {"Vzz_1e21_V_per_m2": 1.74, "asymmetry": 0.74}, "C2": {"Vzz_1e21_V_per_m2": 1.63, "asymmetry": 0.59}, "C3": {"Vzz_1e21_V_per_m2": 1.18, "asymmetry": 0.07}, "C4": {"Vzz_1e21_V_per_m2": 1.17, "asymmetry": 0.09}, "C5": {"Vzz_1e21_V_per_m2": 1.11, "asymmetry": 0.31}, "C6": {"Vzz_1e21_V_per_m2": 1.26, "asymmetry": 0.11}, "C7": {"Vzz_1e21_V_per_m2": 1.32, "asymmetry": 0.37}, "C8": {"Vzz_1e21_V_per_m2": 1.3, "asymmetry": 0.13}, "C9": {"Vzz_1e21_V_per_m2": 1.3, "asymmetry": 0.07}, "P": {"Vzz_1e21_V_per_m2": 4.17, "asymmetry": 0.08}, "H1": {"Vzz_1e21_V_per_m2": 2.66, "asymmetry": 0.03, "isotope": "2H", "quadrupole_coupling_size_MHz": 0.184, "highest_NQR_line_MHz": 0.139}, "H2": {"Vzz_1e21_V_per_m2": 2.68, "asymmetry": 0.04, "isotope": "2H", "quadrupole_coupling_size_MHz": 0.185, "highest_NQR_line_MHz": 0.141}, "H3": {"Vzz_1e21_V_per_m2": 2.68, "asymmetry": 0.04, "isotope": "2H", "quadrupole_coupling_size_MHz": 0.185, "highest_NQR_line_MHz": 0.141}, "H4": {"Vzz_1e21_V_per_m2": 2.65, "asymmetry": 0.04, "isotope": "2H", "quadrupole_coupling_size_MHz": 0.183, "highest_NQR_line_MHz": 0.139}, "H5": {"Vzz_1e21_V_per_m2": 2.65, "asymmetry": 0.05, "isotope": "2H", "quadrupole_coupling_size_MHz": 0.183, "highest_NQR_line_MHz": 0.14}, "H6": {"Vzz_1e21_V_per_m2": 2.68, "asymmetry": 0.04, "isotope": "2H", "quadrupole_coupling_size_MHz": 0.185, "highest_NQR_line_MHz": 0.141}, "H7": {"Vzz_1e21_V_per_m2": 2.49, "asymmetry": 0.01, "isotope": "2H", "quadrupole_coupling_size_MHz": 0.172, "highest_NQR_line_MHz": 0.129}, "H8": {"Vzz_1e21_V_per_m2": 2.68, "asymmetry": 0.03, "isotope": "2H", "quadrupole_coupling_size_MHz": 0.185, "highest_NQR_line_MHz": 0.141}, "H9": {"Vzz_1e21_V_per_m2": 2.67, "asymmetry": 0.04, "isotope": "2H", "quadrupole_coupling_size_MHz": 0.185, "highest_NQR_line_MHz": 0.14}, "H10": {"Vzz_1e21_V_per_m2": 2.68, "asymmetry": 0.04, "isotope": "2H", "quadrupole_coupling_size_MHz": 0.185, "highest_NQR_line_MHz": 0.14}, "H11": {"Vzz_1e21_V_per_m2": 2.67, "asymmetry": 0.03, "isotope": "2H", "quadrupole_coupling_size_MHz": 0.184, "highest_NQR_line_MHz": 0.14}, "H12": {"Vzz_1e21_V_per_m2": 2.63, "asymmetry": 0.04, "isotope": "2H", "quadrupole_coupling_size_MHz": 0.182, "highest_NQR_line_MHz": 0.138}, "H13": {"Vzz_1e21_V_per_m2": 2.66, "asymmetry": 0.05, "isotope": "2H", "quadrupole_coupling_size_MHz": 0.184, "highest_NQR_line_MHz": 0.14}, "H14": {"Vzz_1e21_V_per_m2": 2.7, "asymmetry": 0.04, "isotope": "2H", "quadrupole_coupling_size_MHz": 0.186, "highest_NQR_line_MHz": 0.142}, "H15": {"Vzz_1e21_V_per_m2": 2.69, "asymmetry": 0.04, "isotope": "2H", "quadrupole_coupling_size_MHz": 0.186, "highest_NQR_line_MHz": 0.141}, "H16": {"Vzz_1e21_V_per_m2": 2.65, "asymmetry": 0.04, "isotope": "2H", "quadrupole_coupling_size_MHz": 0.183, "highest_NQR_line_MHz": 0.139}, "H17": {"Vzz_1e21_V_per_m2": 2.51, "asymmetry": 0.01, "isotope": "2H", "quadrupole_coupling_size_MHz": 0.173, "highest_NQR_line_MHz": 0.131}, "H18": {"Vzz_1e21_V_per_m2": 2.68, "asymmetry": 0.04, "isotope": "2H", "quadrupole_coupling_size_MHz": 0.185, "highest_NQR_line_MHz": 0.141}, "H19": {"Vzz_1e21_V_per_m2": 2.73, "asymmetry": 0.04, "isotope": "2H", "quadrupole_coupling_size_MHz": 0.189, "highest_NQR_line_MHz": 0.143}, "H20": {"Vzz_1e21_V_per_m2": 2.54, "asymmetry": 0.02, "isotope": "2H", "quadrupole_coupling_size_MHz": 0.175, "highest_NQR_line_MHz": 0.132}, "H21": {"Vzz_1e21_V_per_m2": 2.62, "asymmetry": 0.04, "isotope": "2H", "quadrupole_coupling_size_MHz": 0.181, "highest_NQR_line_MHz": 0.137}, "Br1": {"Vzz_1e21_V_per_m2": -35.6, "asymmetry": 0.96, "isotope": "79Br", "quadrupole_coupling_size_MHz": 266, "highest_NQR_line_MHz": 152}, "Br2": {"Vzz_1e21_V_per_m2": 57.7, "asymmetry": 0.29, "isotope": "79Br", "quadrupole_coupling_size_MHz": 431, "highest_NQR_line_MHz": 218}, "Br3": {"Vzz_1e21_V_per_m2": 102, "asymmetry": 0.03, "isotope": "79Br", "quadrupole_coupling_size_MHz": 759, "highest_NQR_line_MHz": 379}, "Br4": {"Vzz_1e21_V_per_m2": 88.2, "asymmetry": 0.02, "isotope": "79Br", "quadrupole_coupling_size_MHz": 658, "highest_NQR_line_MHz": 329}, "Br5": {"Vzz_1e21_V_per_m2": 63.4, "asymmetry": 0.15, "isotope": "79Br", "quadrupole_coupling_size_MHz": 473, "highest_NQR_line_MHz": 237}}}, "structure": {"cell": {"a": 8.416, "b": 14.911, "c": 13.922, "beta": 95.46}, "sites": [["Au", "4a", 0.0059, 0.147, 0.0001], ["C", "4a", 0.0056, 0.3405, 0.8601], ["C", "4a", 0.0396, 0.1633, 0.7536], ["C", "4a", 0.1478, 0.2379, 0.4044], ["C", "4a", 0.1731, 0.3796, 0.3086], ["C", "4a", 0.1859, 0.3552, 0.8678], ["C", "4a", 0.2204, 0.1511, 0.7704], ["C", "4a", 0.2342, 0.2841, 0.3264], ["C", "4a", 0.4167, 0.1029, 0.2807], ["C", "4a", 0.4914, 0.2965, 0.1538], ["P", "4a", 0.4515, 0.2784, 0.3517], ["H", "4a", 0.0542, 0.2663, 0.6433], ["H", "4a", 0.0221, 0.2301, 0.3779], ["H", "4a", 0.0441, 0.3767, 0.2904], ["H", "4a", 0.1543, 0.2784, 0.47], ["H", "4a", 0.1957, 0.5795, 0.8734], ["H", "4a", 0.1953, 0.1715, 0.4236], ["H", "4a", 0.2122, 0.2459, 0.2589], ["H", "4a", 0.2107, 0.5764, 0.3927], ["H", "4a", 0.2498, 0.3103, 0.9201], ["H", "4a", 0.225, 0.4127, 0.2491], ["H", "4a", 0.2341, 0.3477, 0.7982], ["H", "4a", 0.255, 0.0998, 0.7201], ["H", "4a", 0.2596, 0.1287, 0.8434], ["H", "4a", 0.2831, 0.2126, 0.7553], ["H", "4a", 0.2885, 0.1014, 0.2865], ["H", "4a", 0.3631, 0.2854, 0.1394], ["H", "4a", 0.4637, 0.1391, 0.4286], ["H", "4a", 0.4603, 0.034, 0.2895], ["H", "4a", 0.4369, 0.1244, 0.2082], ["H", "4a", 0.4851, 0.4031, 0.2563], ["H", "4a", 0.5266, 0.3446, 0.1003], ["Br", "4a", 0.0072, 0.0649, 0.1606], ["Br", "4a", 0.0376, 0.0015, 0.9226], ["Br", "4a", 0.1749, 0.4554, 0.5852], ["Br", "4a", 0.4023, 0.0322, 0.0181], ["Br", "4a", 0.4946, 0.2143, 0.5912]], "relaxed_in": "r²SCAN+rVV10", "starting_structure": "a measured one from the Crystallography Open Database"}, "ground_state": {"method": "r²SCAN+rVV10", "program": "dft", "energy_above_hull_meV_per_atom": 33, "magnetic_order": "none"}, "notes_on_the_results": {"notes": ["Among the atoms of Au, Vzz lies along 2 different directions.", "By Löwdin's projections in the DFT code, Au's d orbitals hold 9.39 electrons, and dxy + dx²−y² − (dxz + dyz)/2 − dz² is −0.44, with z along the axis of Vzz. These counts move charge from anions to cations, so they compare only between sites with like neighbours, and to about 0.03 electron. A positive imbalance makes Vzz more positive, but uneven p orbitals, which aren't counted, often outweigh it.", "The gradient at Au is less sure than the known error says. Those of linear gold(I) were 11 to 38% too small, and those of square-planar gold(III) up to 1.9 mm/s off, most of all where the measured one is near zero.", "Where the asymmetry is near 1, Vzz's sign and axis say little.", "The remaining notes are on the crystal's structure and ground state.", "In our tests on crystals of molecules, so narrow a gap in r²SCAN+rVV10 was typically 25 to 40% narrower than HSE06's."]}, "run_times": {"this_property": ["r²SCAN+rVV10 single point with electric field gradients (74 atoms, 48 k-points): 2.4 min on 4 vCPUs (Intel Xeon).", "r²SCAN+rVV10 single point (74 atoms, 48 k-points): 91 s on 16 vCPUs (Intel Xeon).", "Together these used 34 vCPU-minutes."]}}